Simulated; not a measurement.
{"material": "amorphous Y₀.₇Hf₀.₃O₁.₆₅ on 4H-SiC", "family": "amorphous insulators on GaN and silicon carbide", "design": {"channel": "4H-SiC", "host": "Y", "guest": "Hf", "share": 0.3, "nitrogen": 0}, "what": "one periodic stack of amorphous Y₀.₇Hf₀.₃O₁.₆₅ and 4H-SiC(0001), with two interfaces", "formula": "Hf10Y24C120H24O68Si120", "method": "Quenched from the melt with the learned potential PET-MAD, and partly relaxed in r²SCAN with the channel's inner planes held. The barriers use this stack's line-up, HSE06 edges for the channel, and dielectric-dependent PBE0 edges for the vibrating glass. The channel is two mirrored halves, whose backs are capped with hydrogen and face each other across a gap.", "check_against_measurements": {"summary": "Barriers for holes were compared with 18 photoemission values from three groups, mostly of simple oxides on GaN. A change of insulator within one group's values was 0.63 eV off, against 1.03 eV for predicting no change, but among the metal oxides alone it was hardly better than predicting no change. Barriers for electrons failed the same check (1.6 eV off, no better than no change), and oxynitrides, the interface's own dipole and the other properties are unchecked.", "properties": {"barrier for holes": {"bar": "missed, with an error in a change of 0.63 eV, where 0.5 was allowed and predicting no change gives 1.03", "least_change_taken_as_resolved": "0.65 eV"}}, "failed": {"barrier for electrons": "an error in a change of 1.63 eV, against a bar of 0.50 and 1.60 for predicting no change"}}, "known_limit": "Against 12 measured cases on GaN and SiC, ten of this method's conduction edges were within about 0.8 eV, as often high as low. MgO's was about 3 eV too low, and that of an oxide of Al and Ti 1.5 eV too high. So a change in the barrier for electrons between insulators was no better than predicting none.", "caveats": ["By our own rule, a cell is partly crystallised if its cations' strongest Bragg peak is over half a perfect crystal's. Glassy ones have 0.15 to 0.4 of it, and some lie between.", "The hybrid's gaps of these glasses can miss those of real films by about 2 eV either way. Silica's is 9.9 eV against a measured 8.9 (Afanas'ev and Stesmans, 2000), and MgO's barriers on GaN are 2.3 eV for holes and 0.1 for electrons, against a measured 1.2 and 2.8 (Supardan and colleagues, 2019)."], "quench_ps": 13.8, "partly_crystallised": false, "strongest_bragg_peak_of_the_cations": 0.361, "barriers_ev": {"electrons": 0.5, "holes": 2.257}, "r2scan_gap_at_one_k_point_ev": 0.997, "largest_force_left_ev_angstrom": 0.103, "structure_from_learned_potential": {"lattice_angstrom": [[9.228, 5.328, 0.0], [-9.228, 5.328, 0.0], [0.0, 0.0, 44.801]], "sites_fractional": [["Si", 0.0002, 0.5022, 0.6124], ["Si", 0.1762, 0.841, 0.613], ["Si", 0.0047, 0.0014, 0.6027], ["Si", 0.1675, 0.3334, 0.6149], ["Si", 0.3355, 0.6647, 0.6142], ["Si", 0.3404, 0.1733, 0.6127], ["Si", 0.5096, 0.5038, 0.6119], ["Si", 0.6704, 0.8331, 0.6099], ["Si", 0.5022, 0.0043, 0.6123], ["Si", 0.6695, 0.3365, 0.6113], ["Si", 0.8408, 0.6696, 0.6093], ["Si", 0.8382, 0.1706, 0.6143], ["C", 0.1708, 0.6699, 0.5992], ["C", 0.3378, 0.0057, 0.5978], ["C", 0.1706, 0.1703, 0.5982], ["C", 0.336, 0.4986, 0.5995], ["C", 0.5018, 0.8341, 0.5986], ["C", 0.503, 0.3363, 0.5971], ["C", 0.6727, 0.6693, 0.5965], ["C", 0.8371, 0.0034, 0.5979], ["C", 0.6716, 0.1677, 0.5984], ["C", 0.8364, 0.5022, 0.5965], ["C", 0.008, 0.8364, 0.5965], ["C", 0.0035, 0.335, 0.5992], ["Si", 0.1679, 0.6673, 0.5564], ["Si", 0.3345, 0.0011, 0.5558], ["Si", 0.1683, 0.1685, 0.555], ["Si", 0.3331, 0.4997, 0.5565], ["Si", 0.4992, 0.8329, 0.556], ["Si", 0.5005, 0.3337, 0.5555], ["Si", 0.6667, 0.6661, 0.5549], ["Si", 0.8331, 0.0011, 0.5547], ["Si", 0.6677, 0.167, 0.5561], ["Si", 0.8335, 0.4998, 0.5552], ["Si", 0.0017, 0.8331, 0.5542], ["Si", 0.0006, 0.334, 0.5564], ["C", 0.1667, 0.5, 0.5416], ["C", 0.3333, 0.8333, 0.5416], ["C", 0.1667, 1.0, 0.5416], ["C", 0.3333, 0.3333, 0.5416], ["C", 0.5, 0.6667, 0.5416], ["C", 0.5, 0.1667, 0.5416], ["C", 0.6667, 0.5, 0.5416], ["C", 0.8333, 0.8333, 0.5416], ["C", 0.6667, 1.0, 0.5416], ["C", 0.8333, 0.3333, 0.5416], ["C", 0.0, 0.6667, 0.5416], ["C", 0.0, 0.1667, 0.5416], ["Si", 0.1667, 0.5, 0.4993], ["Si", 0.3333, 0.8333, 0.4993], ["Si", 0.1667, 1.0, 0.4993], ["Si", 0.3333, 0.3333, 0.4993], ["Si", 0.5, 0.6667, 0.4993], ["Si", 0.5, 0.1667, 0.4993], ["Si", 0.6667, 0.5, 0.4993], ["Si", 0.8333, 0.8333, 0.4993], ["Si", 0.6667, 1.0, 0.4993], ["Si", 0.8333, 0.3333, 0.4993], ["Si", 0.0, 0.6667, 0.4993], ["Si", 0.0, 0.1667, 0.4993], ["C", 0.1667, 0.6667, 0.4852], ["C", 0.3333, 0.0, 0.4852], ["C", 0.1667, 0.1667, 0.4852], ["C", 0.3333, 0.5, 0.4852], ["C", 0.5, 0.8333, 0.4852], ["C", 0.5, 0.3333, 0.4852], ["C", 0.6667, 0.6667, 0.4852], ["C", 0.8333, 0.0, 0.4852], ["C", 0.6667, 0.1667, 0.4852], ["C", 0.8333, 0.5, 0.4852], ["C", 0.0, 0.8333, 0.4852], ["C", 0.0, 0.3333, 0.4852], ["Si", 0.1667, 0.6667, 0.4431], ["Si", 0.3333, 0.0, 0.4431], ["Si", 0.1667, 0.1667, 0.4431], ["Si", 0.3333, 0.5, 0.4431], ["Si", 0.5, 0.8333, 0.4431], ["Si", 0.5, 0.3333, 0.4431], ["Si", 0.6667, 0.6667, 0.4431], ["Si", 0.8333, 0.0, 0.4431], ["Si", 0.6667, 0.1667, 0.4431], ["Si", 0.8333, 0.5, 0.4431], ["Si", 0.0, 0.8333, 0.4431], ["Si", 0.0, 0.3333, 0.4431], ["C", 1.0, 0.5, 0.4292], ["C", 0.1667, 0.8333, 0.4292], ["C", 0.0, 0.0, 0.4292], ["C", 0.1667, 0.3333, 0.4292], ["C", 0.3333, 0.6667, 0.4292], ["C", 0.3333, 0.1667, 0.4292], ["C", 0.5, 0.5, 0.4292], ["C", 0.6667, 0.8333, 0.4292], ["C", 0.5, 1.0, 0.4292], ["C", 0.6667, 0.3333, 0.4292], ["C", 0.8333, 0.6667, 0.4292], ["C", 0.8333, 0.1667, 0.4292], ["Si", 1.0, 0.5, 0.3869], ["Si", 0.1667, 0.8333, 0.3869], ["Si", 0.0, 0.0, 0.3869], ["Si", 0.1667, 0.3333, 0.3869], ["Si", 0.3333, 0.6667, 0.3869], ["Si", 0.3333, 0.1667, 0.3869], ["Si", 0.5, 0.5, 0.3869], ["Si", 0.6667, 0.8333, 0.3869], ["Si", 0.5, 1.0, 0.3869], ["Si", 0.6667, 0.3333, 0.3869], ["Si", 0.8333, 0.6667, 0.3869], ["Si", 0.8333, 0.1667, 0.3869], ["C", 0.1667, 0.6667, 0.3728], ["C", 0.3333, 0.0, 0.3728], ["C", 0.1667, 0.1667, 0.3728], ["C", 0.3333, 0.5, 0.3728], ["C", 0.5, 0.8333, 0.3728], ["C", 0.5, 0.3333, 0.3728], ["C", 0.6667, 0.6667, 0.3728], ["C", 0.8333, 0.0, 0.3728], ["C", 0.6667, 0.1667, 0.3728], ["C", 0.8333, 0.5, 0.3728], ["C", 0.0, 0.8333, 0.3728], ["C", 0.0, 0.3333, 0.3728], ["H", 0.1667, 0.6667, 0.3489], ["H", 0.3333, 0.0, 0.3489], ["H", 0.1667, 0.1667, 0.3489], ["H", 0.3333, 0.5, 0.3489], ["H", 0.5, 0.8333, 0.3489], ["H", 0.5, 0.3333, 0.3489], ["H", 0.6667, 0.6667, 0.3489], ["H", 0.8333, 0.0, 0.3489], ["H", 0.6667, 0.1667, 0.3489], ["H", 0.8333, 0.5, 0.3489], ["H", 0.0, 0.8333, 0.3489], ["H", 0.0, 0.3333, 0.3489], ["Si", 0.0033, 0.5058, 0.9997], ["Si", 0.1662, 0.8364, 0.9986], ["Si", 0.0009, 0.0052, 0.9979], ["Si", 0.1684, 0.3375, 0.9998], ["Si", 0.333, 0.6704, 0.9986], ["Si", 0.3364, 0.1721, 0.9988], ["Si", 0.5043, 0.5025, 0.0012], ["Si", 0.664, 0.8312, 0.999], ["Si", 0.5065, 0.0021, 0.9986], ["Si", 0.6685, 0.3352, 0.0009], ["Si", 0.8329, 0.6673, 0.9993], ["Si", 0.837, 0.1734, 0.0002], ["C", 0.1686, 0.6719, 0.0135], ["C", 0.3365, 0.0037, 0.0121], ["C", 0.1682, 0.1687, 0.013], ["C", 0.3358, 0.5037, 0.0134], ["C", 0.5008, 0.8345, 0.0136], ["C", 0.5012, 0.3344, 0.0142], ["C", 0.6683, 0.6692, 0.0143], ["C", 0.833, 0.0016, 0.0124], ["C", 0.669, 0.1691, 0.0141], ["C", 0.8344, 0.502, 0.0141], ["C", 0.0004, 0.8376, 0.0128], ["C", 0.003, 0.338, 0.0141], ["Si", 0.1671, 0.6678, 0.0558], ["Si", 0.3338, 0.0005, 0.0553], ["Si", 0.1668, 0.1665, 0.0557], ["Si", 0.3336, 0.5009, 0.0559], ["Si", 0.5, 0.8334, 0.0558], ["Si", 0.4999, 0.3331, 0.0564], ["Si", 0.667, 0.6674, 0.0562], ["Si", 0.8333, 0.9999, 0.0555], ["Si", 0.667, 0.1668, 0.0562], ["Si", 0.8336, 0.5005, 0.0561], ["Si", 0.0001, 0.8343, 0.0555], ["Si", 0.0005, 0.3342, 0.0561], ["C", 0.1667, 0.5, 0.0701], ["C", 0.3333, 0.8333, 0.0701], ["C", 0.1667, 1.0, 0.0701], ["C", 0.3333, 0.3333, 0.0701], ["C", 0.5, 0.6667, 0.0701], ["C", 0.5, 0.1667, 0.0701], ["C", 0.6667, 0.5, 0.0701], ["C", 0.8333, 0.8333, 0.0701], ["C", 0.6667, 1.0, 0.0701], ["C", 0.8333, 0.3333, 0.0701], ["C", 0.0, 0.6667, 0.0701], ["C", 0.0, 0.1667, 0.0701], ["Si", 0.1667, 0.5, 0.1124], ["Si", 0.3333, 0.8333, 0.1124], ["Si", 0.1667, 1.0, 0.1124], ["Si", 0.3333, 0.3333, 0.1124], ["Si", 0.5, 0.6667, 0.1124], ["Si", 0.5, 0.1667, 0.1124], ["Si", 0.6667, 0.5, 0.1124], ["Si", 0.8333, 0.8333, 0.1124], ["Si", 0.6667, 1.0, 0.1124], ["Si", 0.8333, 0.3333, 0.1124], ["Si", 0.0, 0.6667, 0.1124], ["Si", 0.0, 0.1667, 0.1124], ["C", 0.1667, 0.6667, 0.1265], ["C", 0.3333, 0.0, 0.1265], ["C", 0.1667, 0.1667, 0.1265], ["C", 0.3333, 0.5, 0.1265], ["C", 0.5, 0.8333, 0.1265], ["C", 0.5, 0.3333, 0.1265], ["C", 0.6667, 0.6667, 0.1265], ["C", 0.8333, 0.0, 0.1265], ["C", 0.6667, 0.1667, 0.1265], ["C", 0.8333, 0.5, 0.1265], ["C", 0.0, 0.8333, 0.1265], ["C", 0.0, 0.3333, 0.1265], ["Si", 0.1667, 0.6667, 0.1686], ["Si", 0.3333, 0.0, 0.1686], ["Si", 0.1667, 0.1667, 0.1686], ["Si", 0.3333, 0.5, 0.1686], ["Si", 0.5, 0.8333, 0.1686], ["Si", 0.5, 0.3333, 0.1686], ["Si", 0.6667, 0.6667, 0.1686], ["Si", 0.8333, 0.0, 0.1686], ["Si", 0.6667, 0.1667, 0.1686], ["Si", 0.8333, 0.5, 0.1686], ["Si", 0.0, 0.8333, 0.1686], ["Si", 0.0, 0.3333, 0.1686], ["C", 1.0, 0.5, 0.1825], ["C", 0.1667, 0.8333, 0.1825], ["C", 0.0, 0.0, 0.1825], ["C", 0.1667, 0.3333, 0.1825], ["C", 0.3333, 0.6667, 0.1825], ["C", 0.3333, 0.1667, 0.1825], ["C", 0.5, 0.5, 0.1825], ["C", 0.6667, 0.8333, 0.1825], ["C", 0.5, 1.0, 0.1825], ["C", 0.6667, 0.3333, 0.1825], ["C", 0.8333, 0.6667, 0.1825], ["C", 0.8333, 0.1667, 0.1825], ["Si", 1.0, 0.5, 0.2248], ["Si", 0.1667, 0.8333, 0.2248], ["Si", 0.0, 0.0, 0.2248], ["Si", 0.1667, 0.3333, 0.2248], ["Si", 0.3333, 0.6667, 0.2248], ["Si", 0.3333, 0.1667, 0.2248], ["Si", 0.5, 0.5, 0.2248], ["Si", 0.6667, 0.8333, 0.2248], ["Si", 0.5, 1.0, 0.2248], ["Si", 0.6667, 0.3333, 0.2248], ["Si", 0.8333, 0.6667, 0.2248], ["Si", 0.8333, 0.1667, 0.2248], ["C", 0.1667, 0.6667, 0.2389], ["C", 0.3333, 0.0, 0.2389], ["C", 0.1667, 0.1667, 0.2389], ["C", 0.3333, 0.5, 0.2389], ["C", 0.5, 0.8333, 0.2389], ["C", 0.5, 0.3333, 0.2389], ["C", 0.6667, 0.6667, 0.2389], ["C", 0.8333, 0.0, 0.2389], ["C", 0.6667, 0.1667, 0.2389], ["C", 0.8333, 0.5, 0.2389], ["C", 0.0, 0.8333, 0.2389], ["C", 0.0, 0.3333, 0.2389], ["H", 0.1667, 0.6667, 0.2628], ["H", 0.3333, 0.0, 0.2628], ["H", 0.1667, 0.1667, 0.2628], ["H", 0.3333, 0.5, 0.2628], ["H", 0.5, 0.8333, 0.2628], ["H", 0.5, 0.3333, 0.2628], ["H", 0.6667, 0.6667, 0.2628], ["H", 0.8333, 0.0, 0.2628], ["H", 0.6667, 0.1667, 0.2628], ["H", 0.8333, 0.5, 0.2628], ["H", 0.0, 0.8333, 0.2628], ["H", 0.0, 0.3333, 0.2628], ["Y", 0.0016, 0.1357, 0.6901], ["O", 0.5442, 0.6607, 0.6976], ["O", 0.6696, 0.3387, 0.6467], ["O", 0.1781, 0.8541, 0.6492], ["Y", 0.4692, 0.6355, 0.9352], ["O", 0.7286, 0.4735, 0.9084], ["O", 0.6826, 0.834, 0.6462], ["Y", 0.9165, 0.7274, 0.8057], ["O", 0.6636, 0.3333, 0.9637], ["O", 0.9856, 0.5015, 0.6483], ["O", 0.1527, 0.8609, 0.7916], ["O", 0.769, 0.6266, 0.8463], ["Y", 0.7632, 0.3645, 0.8022], ["O", 0.5157, 0.6693, 0.7609], ["Hf", 0.9969, 0.3769, 0.7401], ["O", 0.3105, 0.5985, 0.8261], ["Y", 0.6358, 0.1136, 0.7447], ["O", 0.2211, 0.8304, 0.714], ["O", 0.488, 0.1936, 0.9083], ["O", 0.1532, 0.5548, 0.7646], ["Hf", 0.5373, 0.3638, 0.933], ["O", 0.1615, 0.8439, 0.9618], ["O", 0.7565, 0.0062, 0.7745], ["Y", 0.3629, 0.7432, 0.865], ["O", 0.5296, 0.7419, 0.8902], ["O", 0.3675, 0.3851, 0.9156], ["Y", 0.7509, 0.8154, 0.8619], ["O", 0.0122, 0.7338, 0.885], ["O", 0.845, 0.1664, 0.6509], ["Y", 0.4806, 0.5523, 0.8013], ["O", 0.8398, 0.1844, 0.9635], ["Y", 0.3514, 0.0575, 0.6841], ["O", 0.8471, 0.8914, 0.6973], ["Y", 0.7216, 0.8414, 0.7415], ["O", 0.9437, 0.3049, 0.7849], ["O", 0.5552, 0.9014, 0.7211], ["Y", 0.7881, 0.3108, 0.6807], ["O", 0.7972, 0.5903, 0.6997], ["Hf", 0.1172, 0.4787, 0.8081], ["O", 0.264, 0.3682, 0.785], ["Y", 0.9748, 0.1194, 0.8039], ["O", 0.1572, 0.3391, 0.7194], ["Y", 0.1561, 0.9565, 0.8673], ["O", 0.7823, 0.0588, 0.8393], ["Y", 0.7854, 0.0072, 0.9322], ["O", 0.1821, 0.0947, 0.7079], ["O", 0.4443, 0.9046, 0.7766], ["Y", 0.0332, 0.6747, 0.6805], ["O", 0.6535, 0.8197, 0.9618], ["O", 0.4552, 0.93, 0.836], ["Hf", 0.6164, 0.9499, 0.8091], ["O", 0.0126, 0.1971, 0.9045], ["O", 0.169, 0.0336, 0.9115], ["Y", 0.3621, 0.4409, 0.6828], ["O", 0.3334, 0.6711, 0.9622], ["O", 0.8686, 0.755, 0.7582], ["O", 0.6609, 0.497, 0.7896], ["O", 0.7798, 0.3642, 0.7499], ["Y", 0.6719, 0.4889, 0.7403], ["Hf", 0.8566, 0.5343, 0.8723], ["Y", 0.5424, 0.125, 0.8682], ["O", 0.5954, 0.1468, 0.7966], ["O", 0.9819, 0.5555, 0.8207], ["O", 0.8644, 0.6935, 0.6451], ["O", 0.751, 0.3199, 0.8516], ["O", 0.5701, 0.1767, 0.7043], ["O", 0.4909, 0.0006, 0.6488], ["Hf", 0.3596, 0.0207, 0.7997], ["O", 0.518, 0.5009, 0.9644], ["Hf", 0.7242, 0.6978, 0.6752], ["Hf", 0.2591, 0.256, 0.7488], ["O", 0.9691, 0.9278, 0.8327], ["O", 0.1649, 0.3165, 0.6515], ["Y", 0.8513, 0.3604, 0.9351], ["O", 0.3449, 0.187, 0.9608], ["O", 0.3328, 0.9083, 0.888], ["O", 0.8552, 0.1859, 0.7168], ["O", 0.729, 0.1304, 0.8986], ["Hf", 0.9082, 0.2423, 0.8714], ["Y", 0.5218, 0.8448, 0.6744], ["O", 0.5176, 0.0031, 0.9623], ["O", 0.8429, 0.8758, 0.9049], ["Y", 0.1057, 0.9164, 0.7453], ["Y", 0.3521, 0.737, 0.7457], ["O", 0.0024, 0.5087, 0.9636], ["O", 0.8287, 0.6649, 0.9634], ["O", 0.3352, 0.1184, 0.7634], ["O", 0.4417, 0.3788, 0.7235], ["O", 0.9684, 0.4363, 0.8899], ["O", 0.0007, 0.0171, 0.9601], ["O", 0.056, 0.0859, 0.7613], ["Y", 0.9731, 0.8116, 0.9319], ["Y", 0.3498, 0.991, 0.9343], ["O", 0.9934, 0.4864, 0.706], ["O", 0.6095, 0.769, 0.8218], ["O", 0.1679, 0.3331, 0.9635], ["O", 0.3439, 0.1046, 0.8385], ["O", 0.0545, 0.3056, 0.8372], ["Hf", 0.1759, 0.2135, 0.9308], ["O", 0.5357, 0.5218, 0.6482], ["O", 0.3429, 0.6598, 0.6509], ["O", 0.3384, 0.1855, 0.6485]]}, "structure_after_r2scan": {"lattice_angstrom": [[9.228, 5.328, 0.0], [-9.228, 5.328, 0.0], [0.0, 0.0, 44.801]], "sites_fractional": [["Si", 0.9974, 0.4981, 0.6125], ["Si", 0.1725, 0.8375, 0.6134], ["Si", 0.0023, 0.9994, 0.6031], ["Si", 0.164, 0.3301, 0.6149], ["Si", 0.3318, 0.6622, 0.6141], ["Si", 0.338, 0.1713, 0.6134], ["Si", 0.5061, 0.5009, 0.6116], ["Si", 0.6683, 0.8302, 0.6103], ["Si", 0.4999, 0.0014, 0.6128], ["Si", 0.6668, 0.3344, 0.6116], ["Si", 0.8382, 0.6667, 0.6096], ["Si", 0.835, 0.1672, 0.6141], ["C", 0.1677, 0.6672, 0.5993], ["C", 0.3353, 0.0032, 0.5985], ["C", 0.1689, 0.1679, 0.5984], ["C", 0.3334, 0.4967, 0.5996], ["C", 0.5001, 0.8322, 0.5989], ["C", 0.5005, 0.3338, 0.5973], ["C", 0.6704, 0.6668, 0.5966], ["C", 0.8345, 0.0007, 0.5979], ["C", 0.6687, 0.1656, 0.5986], ["C", 0.8343, 0.4997, 0.5967], ["C", 0.0052, 0.8343, 0.5968], ["C", 0.0008, 0.3319, 0.5991], ["Si", 0.1673, 0.6669, 0.5565], ["Si", 0.3341, 0.0007, 0.5561], ["Si", 0.1678, 0.1677, 0.5551], ["Si", 0.3325, 0.4992, 0.5566], ["Si", 0.499, 0.8325, 0.5562], ["Si", 0.5, 0.333, 0.5557], ["Si", 0.6664, 0.6656, 0.555], ["Si", 0.8329, 0.0006, 0.5547], ["Si", 0.6672, 0.1668, 0.5562], ["Si", 0.833, 0.4993, 0.5553], ["Si", 0.0013, 0.833, 0.5543], ["Si", 0.0001, 0.3334, 0.5565], ["C", 0.1667, 0.5, 0.5416], ["C", 0.3333, 0.8333, 0.5416], ["C", 0.1667, 1.0, 0.5416], ["C", 0.3333, 0.3333, 0.5416], ["C", 0.5, 0.6667, 0.5416], ["C", 0.5, 0.1667, 0.5416], ["C", 0.6667, 0.5, 0.5416], ["C", 0.8333, 0.8333, 0.5416], ["C", 0.6667, 1.0, 0.5416], ["C", 0.8333, 0.3333, 0.5416], ["C", 0.0, 0.6667, 0.5416], ["C", 0.0, 0.1667, 0.5416], ["Si", 0.1667, 0.5, 0.4993], ["Si", 0.3333, 0.8333, 0.4993], ["Si", 0.1667, 1.0, 0.4993], ["Si", 0.3333, 0.3333, 0.4993], ["Si", 0.5, 0.6667, 0.4993], ["Si", 0.5, 0.1667, 0.4993], ["Si", 0.6667, 0.5, 0.4993], ["Si", 0.8333, 0.8333, 0.4993], ["Si", 0.6667, 1.0, 0.4993], ["Si", 0.8333, 0.3333, 0.4993], ["Si", 0.0, 0.6667, 0.4993], ["Si", 0.0, 0.1667, 0.4993], ["C", 0.1667, 0.6667, 0.4852], ["C", 0.3333, 0.0, 0.4852], ["C", 0.1667, 0.1667, 0.4852], ["C", 0.3333, 0.5, 0.4852], ["C", 0.5, 0.8333, 0.4852], ["C", 0.5, 0.3333, 0.4852], ["C", 0.6667, 0.6667, 0.4852], ["C", 0.8333, 0.0, 0.4852], ["C", 0.6667, 0.1667, 0.4852], ["C", 0.8333, 0.5, 0.4852], ["C", 0.0, 0.8333, 0.4852], ["C", 0.0, 0.3333, 0.4852], ["Si", 0.1667, 0.6667, 0.4431], ["Si", 0.3333, 0.0, 0.4431], ["Si", 0.1667, 0.1667, 0.4431], ["Si", 0.3333, 0.5, 0.4431], ["Si", 0.5, 0.8333, 0.4431], ["Si", 0.5, 0.3333, 0.4431], ["Si", 0.6667, 0.6667, 0.4431], ["Si", 0.8333, 0.0, 0.4431], ["Si", 0.6667, 0.1667, 0.4431], ["Si", 0.8333, 0.5, 0.4431], ["Si", 0.0, 0.8333, 0.4431], ["Si", 0.0, 0.3333, 0.4431], ["C", 1.0, 0.5, 0.4292], ["C", 0.1667, 0.8333, 0.4292], ["C", 0.0, 0.0, 0.4292], ["C", 0.1667, 0.3333, 0.4292], ["C", 0.3333, 0.6667, 0.4292], ["C", 0.3333, 0.1667, 0.4292], ["C", 0.5, 0.5, 0.4292], ["C", 0.6667, 0.8333, 0.4292], ["C", 0.5, 1.0, 0.4292], ["C", 0.6667, 0.3333, 0.4292], ["C", 0.8333, 0.6667, 0.4292], ["C", 0.8333, 0.1667, 0.4292], ["Si", 1.0, 0.5, 0.3869], ["Si", 0.1667, 0.8333, 0.3869], ["Si", 0.0, 0.0, 0.3869], ["Si", 0.1667, 0.3333, 0.3869], ["Si", 0.3333, 0.6667, 0.3869], ["Si", 0.3333, 0.1667, 0.3869], ["Si", 0.5, 0.5, 0.3869], ["Si", 0.6667, 0.8333, 0.3869], ["Si", 0.5, 1.0, 0.3869], ["Si", 0.6667, 0.3333, 0.3869], ["Si", 0.8333, 0.6667, 0.3869], ["Si", 0.8333, 0.1667, 0.3869], ["C", 0.1667, 0.6667, 0.3728], ["C", 0.3333, 0.0, 0.3728], ["C", 0.1667, 0.1667, 0.3728], ["C", 0.3333, 0.5, 0.3728], ["C", 0.5, 0.8333, 0.3728], ["C", 0.5, 0.3333, 0.3728], ["C", 0.6667, 0.6667, 0.3728], ["C", 0.8333, 0.0, 0.3728], ["C", 0.6667, 0.1667, 0.3728], ["C", 0.8333, 0.5, 0.3728], ["C", 0.0, 0.8333, 0.3728], ["C", 0.0, 0.3333, 0.3728], ["H", 0.1667, 0.6667, 0.3489], ["H", 0.3333, 0.0, 0.3489], ["H", 0.1667, 0.1667, 0.3489], ["H", 0.3333, 0.5, 0.3489], ["H", 0.5, 0.8333, 0.3489], ["H", 0.5, 0.3333, 0.3489], ["H", 0.6667, 0.6667, 0.3489], ["H", 0.8333, 0.0, 0.3489], ["H", 0.6667, 0.1667, 0.3489], ["H", 0.8333, 0.5, 0.3489], ["H", 0.0, 0.8333, 0.3489], ["H", 0.0, 0.3333, 0.3489], ["Si", 0.999, 0.5019, 0.9998], ["Si", 0.1615, 0.8323, 0.9992], ["Si", 0.9969, 0.0008, 0.9982], ["Si", 0.1645, 0.3333, 0.9998], ["Si", 0.3297, 0.6672, 0.9991], ["Si", 0.3321, 0.1675, 0.9991], ["Si", 0.5008, 0.4985, 0.0012], ["Si", 0.6599, 0.8277, 0.9995], ["Si", 0.5018, 0.999, 0.9991], ["Si", 0.6643, 0.332, 0.0012], ["Si", 0.8289, 0.664, 1.0], ["Si", 0.8327, 0.1693, 0.0004], ["C", 0.1649, 0.6682, 0.0136], ["C", 0.3323, 0.0001, 0.0125], ["C", 0.1647, 0.1654, 0.0131], ["C", 0.3324, 0.5001, 0.0133], ["C", 0.4974, 0.8318, 0.0139], ["C", 0.4974, 0.331, 0.0143], ["C", 0.6644, 0.6658, 0.0145], ["C", 0.8298, 0.9986, 0.0125], ["C", 0.6657, 0.1664, 0.0143], ["C", 0.8311, 0.4989, 0.0143], ["C", 0.9967, 0.8343, 0.0132], ["C", 0.9998, 0.3346, 0.0141], ["Si", 0.1664, 0.667, 0.0558], ["Si", 0.3331, 0.9999, 0.0554], ["Si", 0.1662, 0.1658, 0.0557], ["Si", 0.3331, 0.5002, 0.0558], ["Si", 0.4994, 0.8329, 0.0559], ["Si", 0.4993, 0.3325, 0.0564], ["Si", 0.6662, 0.6667, 0.0563], ["Si", 0.8325, 0.9993, 0.0556], ["Si", 0.6665, 0.1664, 0.0562], ["Si", 0.833, 0.4997, 0.0562], ["Si", 0.9994, 0.8337, 0.0557], ["Si", 1.0, 0.3337, 0.0561], ["C", 0.1667, 0.5, 0.0701], ["C", 0.3333, 0.8333, 0.0701], ["C", 0.1667, 1.0, 0.0701], ["C", 0.3333, 0.3333, 0.0701], ["C", 0.5, 0.6667, 0.0701], ["C", 0.5, 0.1667, 0.0701], ["C", 0.6667, 0.5, 0.0701], ["C", 0.8333, 0.8333, 0.0701], ["C", 0.6667, 1.0, 0.0701], ["C", 0.8333, 0.3333, 0.0701], ["C", 0.0, 0.6667, 0.0701], ["C", 0.0, 0.1667, 0.0701], ["Si", 0.1667, 0.5, 0.1124], ["Si", 0.3333, 0.8333, 0.1124], ["Si", 0.1667, 1.0, 0.1124], ["Si", 0.3333, 0.3333, 0.1124], ["Si", 0.5, 0.6667, 0.1124], ["Si", 0.5, 0.1667, 0.1124], ["Si", 0.6667, 0.5, 0.1124], ["Si", 0.8333, 0.8333, 0.1124], ["Si", 0.6667, 1.0, 0.1124], ["Si", 0.8333, 0.3333, 0.1124], ["Si", 0.0, 0.6667, 0.1124], ["Si", 0.0, 0.1667, 0.1124], ["C", 0.1667, 0.6667, 0.1265], ["C", 0.3333, 0.0, 0.1265], ["C", 0.1667, 0.1667, 0.1265], ["C", 0.3333, 0.5, 0.1265], ["C", 0.5, 0.8333, 0.1265], ["C", 0.5, 0.3333, 0.1265], ["C", 0.6667, 0.6667, 0.1265], ["C", 0.8333, 0.0, 0.1265], ["C", 0.6667, 0.1667, 0.1265], ["C", 0.8333, 0.5, 0.1265], ["C", 0.0, 0.8333, 0.1265], ["C", 0.0, 0.3333, 0.1265], ["Si", 0.1667, 0.6667, 0.1686], ["Si", 0.3333, 0.0, 0.1686], ["Si", 0.1667, 0.1667, 0.1686], ["Si", 0.3333, 0.5, 0.1686], ["Si", 0.5, 0.8333, 0.1686], ["Si", 0.5, 0.3333, 0.1686], ["Si", 0.6667, 0.6667, 0.1686], ["Si", 0.8333, 0.0, 0.1686], ["Si", 0.6667, 0.1667, 0.1686], ["Si", 0.8333, 0.5, 0.1686], ["Si", 0.0, 0.8333, 0.1686], ["Si", 0.0, 0.3333, 0.1686], ["C", 1.0, 0.5, 0.1825], ["C", 0.1667, 0.8333, 0.1825], ["C", 0.0, 0.0, 0.1825], ["C", 0.1667, 0.3333, 0.1825], ["C", 0.3333, 0.6667, 0.1825], ["C", 0.3333, 0.1667, 0.1825], ["C", 0.5, 0.5, 0.1825], ["C", 0.6667, 0.8333, 0.1825], ["C", 0.5, 1.0, 0.1825], ["C", 0.6667, 0.3333, 0.1825], ["C", 0.8333, 0.6667, 0.1825], ["C", 0.8333, 0.1667, 0.1825], ["Si", 1.0, 0.5, 0.2248], ["Si", 0.1667, 0.8333, 0.2248], ["Si", 0.0, 0.0, 0.2248], ["Si", 0.1667, 0.3333, 0.2248], ["Si", 0.3333, 0.6667, 0.2248], ["Si", 0.3333, 0.1667, 0.2248], ["Si", 0.5, 0.5, 0.2248], ["Si", 0.6667, 0.8333, 0.2248], ["Si", 0.5, 1.0, 0.2248], ["Si", 0.6667, 0.3333, 0.2248], ["Si", 0.8333, 0.6667, 0.2248], ["Si", 0.8333, 0.1667, 0.2248], ["C", 0.1667, 0.6667, 0.2389], ["C", 0.3333, 0.0, 0.2389], ["C", 0.1667, 0.1667, 0.2389], ["C", 0.3333, 0.5, 0.2389], ["C", 0.5, 0.8333, 0.2389], ["C", 0.5, 0.3333, 0.2389], ["C", 0.6667, 0.6667, 0.2389], ["C", 0.8333, 0.0, 0.2389], ["C", 0.6667, 0.1667, 0.2389], ["C", 0.8333, 0.5, 0.2389], ["C", 0.0, 0.8333, 0.2389], ["C", 0.0, 0.3333, 0.2389], ["H", 0.1667, 0.6667, 0.2628], ["H", 0.3333, 0.0, 0.2628], ["H", 0.1667, 0.1667, 0.2628], ["H", 0.3333, 0.5, 0.2628], ["H", 0.5, 0.8333, 0.2628], ["H", 0.5, 0.3333, 0.2628], ["H", 0.6667, 0.6667, 0.2628], ["H", 0.8333, 0.0, 0.2628], ["H", 0.6667, 0.1667, 0.2628], ["H", 0.8333, 0.5, 0.2628], ["H", 0.0, 0.8333, 0.2628], ["H", 0.0, 0.3333, 0.2628], ["Y", 0.982, 0.1168, 0.6896], ["O", 0.5334, 0.6423, 0.6984], ["O", 0.664, 0.3371, 0.647], ["O", 0.1702, 0.8472, 0.6499], ["Y", 0.4646, 0.6293, 0.9358], ["O", 0.7182, 0.4623, 0.9087], ["O", 0.6791, 0.8277, 0.6467], ["Y", 0.8922, 0.7031, 0.8062], ["O", 0.6562, 0.3274, 0.9641], ["O", 0.9814, 0.4912, 0.6483], ["O", 0.1255, 0.8351, 0.7914], ["O", 0.7486, 0.6042, 0.8468], ["Y", 0.7378, 0.3358, 0.8026], ["O", 0.4873, 0.6449, 0.7617], ["Hf", 0.9732, 0.3533, 0.7402], ["O", 0.2828, 0.5669, 0.8274], ["Y", 0.614, 0.0891, 0.7447], ["O", 0.1977, 0.8087, 0.7143], ["O", 0.4801, 0.1787, 0.9084], ["O", 0.1285, 0.5297, 0.7647], ["Hf", 0.5249, 0.3492, 0.9329], ["O", 0.153, 0.8374, 0.9625], ["O", 0.7294, 0.9759, 0.7744], ["Y", 0.3347, 0.7142, 0.866], ["O", 0.5088, 0.7212, 0.8897], ["O", 0.3564, 0.3706, 0.9158], ["Y", 0.7283, 0.7935, 0.8623], ["O", 0.9984, 0.7123, 0.8846], ["O", 0.8363, 0.1563, 0.6509], ["Y", 0.4541, 0.5233, 0.8015], ["O", 0.8331, 0.1771, 0.9636], ["Y", 0.3311, 0.0374, 0.6839], ["O", 0.8311, 0.8738, 0.6984], ["Y", 0.6932, 0.8122, 0.741], ["O", 0.9184, 0.2769, 0.7846], ["O", 0.5309, 0.8769, 0.7213], ["Y", 0.7685, 0.2895, 0.6806], ["O", 0.7813, 0.5733, 0.7], ["Hf", 0.0935, 0.4502, 0.8079], ["O", 0.2361, 0.3401, 0.7852], ["Y", 0.9455, 0.0904, 0.8035], ["O", 0.1338, 0.3151, 0.7198], ["Y", 0.1363, 0.936, 0.8673], ["O", 0.7528, 0.0279, 0.8391], ["Y", 0.7827, 0.9975, 0.9328], ["O", 0.1614, 0.0741, 0.7075], ["O", 0.4142, 0.8723, 0.7767], ["Y", 0.0176, 0.6563, 0.6802], ["O", 0.6471, 0.8137, 0.9625], ["O", 0.4273, 0.8965, 0.836], ["Hf", 0.5875, 0.9156, 0.8089], ["O", 0.9973, 0.1817, 0.905], ["O", 0.1567, 0.0189, 0.9114], ["Y", 0.3545, 0.415, 0.6819], ["O", 0.3298, 0.6669, 0.9626], ["O", 0.8384, 0.7255, 0.7588], ["O", 0.6332, 0.4663, 0.79], ["O", 0.758, 0.3403, 0.7508], ["Y", 0.6541, 0.4673, 0.7406], ["Hf", 0.8395, 0.5134, 0.8719], ["Y", 0.5212, 0.0952, 0.8684], ["O", 0.5703, 0.1173, 0.7966], ["O", 0.9575, 0.5275, 0.8214], ["O", 0.8594, 0.6861, 0.6457], ["O", 0.7295, 0.2945, 0.8524], ["O", 0.5512, 0.1565, 0.7047], ["O", 0.4889, 0.9958, 0.6494], ["Hf", 0.3343, 0.9923, 0.7992], ["O", 0.5113, 0.4925, 0.9644], ["Hf", 0.7125, 0.6823, 0.6752], ["Hf", 0.2345, 0.2309, 0.7485], ["O", 0.9463, 0.9041, 0.8331], ["O", 0.1588, 0.3091, 0.6514], ["Y", 0.8426, 0.3522, 0.9359], ["O", 0.3372, 0.1773, 0.961], ["O", 0.3161, 0.8877, 0.8889], ["O", 0.832, 0.1615, 0.7169], ["O", 0.71, 0.1018, 0.8983], ["Hf", 0.8855, 0.2197, 0.8716], ["Y", 0.5144, 0.8343, 0.6742], ["O", 0.5091, 0.9994, 0.963], ["O", 0.8251, 0.8532, 0.9054], ["Y", 0.0777, 0.8906, 0.745], ["Y", 0.3256, 0.7102, 0.7446], ["O", 0.9944, 0.5022, 0.9637], ["O", 0.8225, 0.6603, 0.9641], ["O", 0.3094, 0.093, 0.7636], ["O", 0.4218, 0.3557, 0.7243], ["O", 0.9506, 0.4146, 0.8899], ["O", 0.9949, 0.0094, 0.9604], ["O", 0.0323, 0.0599, 0.7612], ["Y", 0.9636, 0.7959, 0.9317], ["Y", 0.3398, 0.9783, 0.9347], ["O", 0.9675, 0.4646, 0.7067], ["O", 0.5855, 0.7381, 0.822], ["O", 0.162, 0.3239, 0.9634], ["O", 0.3239, 0.0765, 0.8384], ["O", 0.0271, 0.2759, 0.8368], ["Hf", 0.1646, 0.2008, 0.9309], ["O", 0.5288, 0.5156, 0.6481], ["O", 0.3366, 0.6578, 0.6507], ["O", 0.3358, 0.1842, 0.6496]]}, "definitions": "The barrier for holes is the channel's valence edge less the insulator's, and that for electrons is the insulator's conduction edge less the channel's. By our own rule, the glass's valence edge passes over one filled level for every 20 anions, which in oxides usually puts it 0.2 to 0.7 eV under the highest, and with nitrogen can put it further. Its conduction edge passes over up to as many empty levels that are spread over fewer than ten atoms.", "run_times": ["r²SCAN and HSE06 on the channel's crystal (8 atoms): 8 s on 16 vCPUs (Intel Xeon).", "melt, quench and vibrations of the glass with PET-MAD, 6 runs (98 atoms): 1,055 to 2,148 s each on 4 vCPUs (AMD EPYC, Intel Xeon).", "r²SCAN relaxation of the glass in the DFT code, 6 runs (98 atoms): 150 to 453 s each on 16 vCPUs (AMD EPYC, Intel Xeon).", "levels of the glass in the DFT code, once with HSE06 and twice with dielectric-dependent PBE0, 6 runs (98 atoms): 297 to 705 s each on 16 vCPUs (AMD EPYC, Intel Xeon).", "melt and quench of the insulator on the channel with PET-MAD, 10 runs (270 atoms): 966 to 1,802 s each on 16 vCPUs (AMD EPYC, Intel Xeon).", "r²SCAN relaxation of the stack in the DFT code, 10 runs (366 atoms): 234 to 799 s each on 16 vCPUs (AMD EPYC, Intel Xeon)."]}